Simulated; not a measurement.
{"formula": "CsAu2SbSe4", "space_group": "I222", "property": "spin–orbit splittings at the band edges", "method": {"name": "r²SCAN with spin–orbit coupling", "program": "dft", "known_error": "In our tests on 11 semiconductors with no atom heavier than tellurium, r²SCAN's split-off energies were typically 5% under the measured ones (in Carrier and Wei, arXiv:cond-mat/0403409), while its gaps are usually too narrow, and its spin splittings have had only one test against measurement (Sakano et al., arXiv:1205.3005)."}, "notes": ["The bands, and so the gap, were made self-consistent with spin–orbit coupling, with no atom moved.", "Coordinates of k are in the reciprocal axes of the conventional cell.", "The remaining notes are on the crystal's structure and ground state.", "Without spin–orbit coupling, a narrow gap in r²SCAN+rVV10 of a compound of Sb, Te, Hg or Tl can be too wide as well as too narrow."], "values": {"r²SCAN_gap_without_the_coupling_eV": 1.09, "r²SCAN_gap_with_the_coupling_eV": 1.04, "valence_top_at": "near k = (0.1, 0, 1)", "conduction_bottom_at": "near k = (0.02, 0, 1)", "valence_spin_splitting_meV": 56, "valence_spin_splitting_coefficient_α_eV_Å": 0.31, "conduction_spin_splitting_meV": 6, "conduction_spin_splitting_coefficient_α_eV_Å": 0.18}, "structure": {"cell": {"a": 6.604, "b": 8.554, "c": 9.182}, "sites": [["Cs", "2a", 0, 0, 0], ["Au", "4j", 0, 0.5, 0.1666], ["Sb", "2c", 0, 0, 0.5], ["Se", "8k", 0.2103, 0.1746, 0.3383]], "relaxed_in": "r²SCAN+rVV10", "starting_structure": "a calculated one from the Alexandria database"}, "ground_state": {"method": "r²SCAN+rVV10", "program": "dft", "energy_above_hull_meV_per_atom": 60, "magnetic_order": "none"}, "notes_on_the_results": {"notes": ["Without the coupling, neither edge is a threefold level that lies clear of the other bands, so no split-off energy is given.", "Spins at the valence edge: the band's two branches lie 56 meV apart. The edge lies 0.095 Å⁻¹ from the zone-boundary point k = (0, 0, 1), where time reversal makes them meet, and 15 meV higher than the band there. Near that point they part by 2αk, with a linear coefficient α of 0.31 eV Å along [1 0 0], 0.23 along [0 1 0], and 0.19 at right angles to both. The spins point towards the point or away from it, in a radial pattern, one way where k lies along [0 1 0] and the other way where it lies across that. Their component along any one axis makes up at most 53% of their squared length, with each direction of k weighted by its splitting squared. Rashba's pattern makes up 0% of the spins' squared length, with the same weights.", "Spins at the conduction edge: the band's two branches lie 5.7 meV apart. The edge lies 0.016 Å⁻¹ from the zone-boundary point k = (0, 0, 1), where time reversal makes them meet, and 1.5 meV lower than the band there. Near that point they part by 2αk, with a linear coefficient α of 0.18 eV Å along [1 0 0], 0.11 along [0 0 1], and next to nothing at right angles to both. The spins turn the opposite way to k as k goes round the point, in Dresselhaus's pattern. Their component along any one axis makes up at most 73% of their squared length, with each direction of k weighted by its splitting squared. Rashba's pattern makes up 0% of the spins' squared length, with the same weights."]}, "run_times": {"this_property": ["r²SCAN single point, 2 runs (8 atoms): 5 s (45 k-points) and 8 s (144 k-points) on 4 vCPUs (AMD EPYC).", "r²SCAN single point with band energies, 2 runs (8 atoms, 45 k-points): 8 s (bands at 4 k-points) and 12 s (bands at 51 k-points) on 4 vCPUs (AMD EPYC).", "r²SCAN+SOC single point with band energies (8 atoms, 45 k-points, with a search for the band edges over many further k-points): 21 s on 16 vCPUs (AMD EPYC).", "Together these used 7.8 vCPU-minutes."]}}